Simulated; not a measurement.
{"formula": "Mg5TiZn6", "space_group": "Cmmm", "property": "surface energy and work function", "of": {"face": "(0 0 1)", "terminations": ["3 Mg, with 3 Zn at 1.70 Å beneath it as cut", "3 Zn, with Mg2Ti at 1.60 Å beneath it as cut"]}, "method": {"name": "r²SCAN on a slab", "program": "dft", "known_error": "In our r²SCAN tests, work functions were 0.2 eV too low on average and up to 0.7 (37 faces of 16 crystals), and five elements' mean surface energies within 21% of measurement; compounds' are untested."}, "notes": ["The surface stress is rough: in our test on one face of a metal, it went from 0.8 to 1.9 N/m with the mesh and the thickness.", "The cut breaks 39.2 Mg–Zn (2.79 to 2.87 Å), 6.5 Mg–Mg (3.31 Å) and 3.3 Zn–Zn (3.32 Å) bonds per nm², for the two new faces together.", "The slab's two sides differ, so its energy and stress are their means, and any pair of numbers is in the order of the terminations.", "The slab is bare and stoichiometric. A learned potential (PET-OMat) chose its cut and starting positions, from which r²SCAN relaxed it, with its middle held. A reconstruction may have been missed, and no other thickness was tried."], "structure": {"cell": {"a": 4.485, "b": 13.635, "c": 6.608}, "sites": [["Mg", "2a", 0, 0, 0], ["Mg", "4i", 0, 0.3285, 0], ["Mg", "4j", 0, 0.336, 0.5], ["Ti", "2d", 0, 0, 0.5], ["Zn", "4l", 0, 0.5, 0.2515], ["Zn", "8n", 0, 0.1621, 0.2603]], "relaxed_in": "r²SCAN", "starting_structure": "a calculated one from the Alexandria database", "slab": {"atoms": 24, "thickness_A": 13.2, "surface_cell": {"a": 4.49, "b": 7.18, "gamma": 108.2}}}, "values": {"mean_surface_energy_J_per_m2": 1.02, "work_function_eV": [3.55, 3.86], "mean_tensile_surface_stress_averaged_over_directions_N_per_m": 1.3, "outer_atoms_move_out_from_slab_middle_A": [{"Mg": 0.0}, {"Zn": {"least": -0.12, "greatest": 0.08}}]}, "ground_state": {"method": "r²SCAN", "program": "dft", "energy_above_hull_meV_per_atom": 64, "magnetic_order": "none"}, "notes_on_the_results": {"notes": ["Another cut of this face gives 1.07 J/m²."]}, "run_times": {"this_property": ["The learned potential PET-OMat, first guess at the structure, which DFT may not use (12 atoms): 6 s on 4 vCPUs (AMD EPYC).", "The learned potential PET-OMat, screening and relaxations of candidate slabs, 3 runs (at most 96 atoms): from 46 s (1 face) to 6.6 min (14 faces) on 16 vCPUs (AMD EPYC), summing to 9.1 min.", "r²SCAN relaxation in a fixed cell, 4 runs (cell with vacuum): from 16 s (24 atoms, 54 k-points, 5 steps) to 1.9 min (24 atoms, 81 k-points, 4 steps) on 16 vCPUs, summing to 4.3 min.", "r²SCAN single point, 8 runs: from 16 s (12 atoms, 1,040 k-points) to 1.9 min (60 atoms, 36 k-points, cell with vacuum) on 16 vCPUs, summing to 7.9 min.", "Together these used 5.7 vCPU-hours.", "These runs were for 4 cuts of its faces together."]}}